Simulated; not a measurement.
{"formula": "PaVO4F", "space_group": "C2/m", "property": "electric field gradients and quadrupole couplings", "method": {"name": "r²SCAN", "program": "dft", "known_error": "In our tests on 74 crystals, none a known magnet or with a U, 83 quadrupole couplings lay typically 10% from the measured ones, but small ones can be far off, and in four salts with nearly degenerate d orbitals Fe's Mössbauer splittings were mostly 1.6 to 3 times too large."}, "notes": ["The gradients are for atoms at rest. Vzz is the tensor's principal value of largest size. A coupling is the size of eQVzz/h, for the isotope's tabulated quadrupole moment Q (Stone, IAEA, INDC(NDS)-0833, 2021). A site's number counts its element's sites in the structure's order.", "Spin–orbit coupling is left out, which can move the gradients at and beside Pa. In our tests it moved some heavy elements' by next to nothing, and Bi's in Bi₂Se₃ by over half.", "The gradients are those of the magnetic state, whose order, uneven filling of the orbitals or slight distortion can give a site a gradient or an asymmetry that the structure's symmetry forbids. Where it makes a site's atoms differ, the largest is given. An NQR line leaves out the hyperfine field of that order, which would split it.", "The remaining notes are on the crystal's structure and ground state.", "Few compounds of Pa have been made, so a missing competing phase is likelier than usual.", "r²SCAN can choose the wrong magnetic order, or give one to a crystal that really has none."], "caution": "The crystal's structure or ground state is in some doubt; see the notes after the results.", "values": {"sites": {"Pa": {"Vzz_1e21_V_per_m2": null}, "V": {"Vzz_1e21_V_per_m2": -6.15, "asymmetry": 0.51, "Vzz_axis": "at 55° to its shortest bond (to O)", "isotope": "51V", "quadrupole_coupling_size_MHz": 7.73, "highest_NQR_line_MHz": 1.61}, "O1": {"Vzz_1e21_V_per_m2": -2.65, "asymmetry": 0.31, "isotope": "17O", "quadrupole_coupling_size_MHz": 1.64, "highest_NQR_line_MHz": 0.483}, "O2": {"Vzz_1e21_V_per_m2": -2.58, "asymmetry": 0.47, "isotope": "17O", "quadrupole_coupling_size_MHz": 1.6, "highest_NQR_line_MHz": 0.46}, "O3": {"Vzz_1e21_V_per_m2": 2.69, "asymmetry": 0.38, "isotope": "17O", "quadrupole_coupling_size_MHz": 1.66, "highest_NQR_line_MHz": 0.485}, "F": {"Vzz_1e21_V_per_m2": 4.15, "asymmetry": 0.18}}}, "structure": {"cell": {"a": 9.545, "b": 6.883, "c": 6.808, "beta": 107.46}, "sites": [["Pa", "4i", 0.2204, 0, 0.1101], ["V", "4i", 0.3536, 0, 0.6996], ["O", "4i", 0.2505, 0, 0.4477], ["O", "4i", 0.4575, 0, 0.236], ["O", "8j", 0.2042, 0.311, 0.1487], ["F", "4i", 0.0176, 0, 0.8309]], "relaxed_in": "r²SCAN", "starting_structure": "a calculated one from the Alexandria database"}, "ground_state": {"method": "r²SCAN", "program": "dft", "energy_above_hull_meV_per_atom": 62, "magnetic_order": "antiferromagnetic"}, "notes_on_the_results": {"notes": ["In 10²¹ V/m², Vzz comes out as +20.0 (asymmetry 0.45) at Pa. That isn't given as a value, since the f shell may be partly filled, and this calculation can't be relied on for which of its orbitals are filled.", "By Löwdin's projections, V's d orbitals hold 3.25 electrons, and dxy + dx²−y² − (dxz + dyz)/2 − dz² is −0.29, with z along the axis of Vzz. These counts move charge from anions to cations, so they compare only between sites with like neighbours, and to about 0.03 electron. A positive imbalance makes Vzz more positive, but uneven p orbitals, which aren't counted, often outweigh it.", "The remaining notes are on the crystal's structure and ground state.", "Without a U, the gap in r²SCAN of a compound with moments on an open d shell can be several times too narrow."]}, "run_times": {"this_property": ["r²SCAN single point with electric field gradients (14 atoms, 192 k-points, spin-polarised): 64 s on 16 vCPUs (Intel Xeon).", "r²SCAN single point (14 atoms, 192 k-points, spin-polarised): 78 s on 16 vCPUs (Intel Xeon).", "Together these used 38 vCPU-minutes."]}}